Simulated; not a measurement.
{"film": "amorphous InGaZnO₄ (cooled at 270 K/ps)", "defect": "an oxygen vacancy", "series": "Oxygen vacancies in amorphous InGaZnO₄ (cooled at 270 K/ps), from site to site", "method": "Plane-wave PAW DFT in our DFT code, at the one k-point (¼, ¼, ¼) and at the film's own fixed lattice. r²SCAN found the structures, with the middle of a smooth cutoff at 330 eV in the searches and then at 540 eV. HSE06, DD-PBE0 and HISS are single points at those structures, at 510 eV. DD-PBE0 has 1/ε∞ = 0.279 of exact exchange, by the film's calculated ε∞, and HISS is a double range-separated hybrid. An even number of electrons was relaxed without spin, and then tested for a lower magnetic state in r²SCAN, but in the hybrids only at saddles with a narrow gap. \"HSE06, relaxed\" is no single point, but has each structure converged again in HSE06. At each charge DFT relaxed starting structures about the site, and for a full shell that stayed there a learned potential proposed more. The lowest form at the site was taken, which needn't be the lowest in the cell. Where hops were searched, it then settled, step by step, into any lower minimum that it reaches with its electrons kept, either over less than 0.2 eV or, if that minimum is no hop away, by a way no higher than its lowest hop. Values are for the settled form unless they say otherwise. A vacancy lies at that O site of the perfect film which is left over when all O are matched to those by the least movement, so it can move while trapped electrons stay on some of the same metals. An ionised one often settles at another site, and its main level then includes that move. Annealing, which wasn't done, would let an ionised one find lower sites and the glass close up further about it, and so raise its levels. A formation energy has the Fermi level at the conduction edge, counts O from ½O₂ and H from ½H₂ at rest, and has Kumagai and Oba's correction for a charge's images. A level (q/q′) is the Fermi level at which those charges tie. Levels are counted from the same method's conduction edge in the perfect cell, with its atoms at rest, so a negative one is in the gap and a positive one in the band. That edge is at Γ, from a 2×2×2 mesh. Electrons that spread over more than a quarter of the atoms are the band's, and give no value. Atoms' shares and charges, lengths and harmonic wavenumbers are r²SCAN's. A free energy adds the ideal gas and three modes for each atom that comes or goes, and no other change in the film's vibrations or edges. To see whether the glass itself had relaxed, each full shell's form was undone, with any missing O put back in the best of up to 25 holes. A form one hop away wasn't, and may include such a gain. It's the end of one of the lowest few hops, and others may end lower. In, Ga and Zn count as bonded to O within 2.65, 2.35 and 2.5 Å, and to H within 2.45, 2.2 and 2.25. A bond to O is broken or made if it passes that by 0.15 Å on both sides. Coordinates are in Å from the O, the vacant site, the H or the middle of two H.", "film's_making": "The film is modelled by 8 cubic, periodic and stoichiometric cells of 168 atoms, with no surface and no hydrogen of their own. A learned potential cooled each from a melt, at 270 K/ps from 1,900 to 700 K, at no pressure. r²SCAN relaxed the cells to zero pressure, though a cube keeps a shear stress of about 1 GPa, and aged them: it put a vacancy (neutral, and +2) or a proton at each O, or a hydride beside each metal atom, relaxed, undid that and relaxed again, and kept any form that was over 0.04 eV lower with no O–O or metal–metal bond. A wider search can still find lower ones. A sputtered or ALD film isn't made so, and its structure may differ.", "known_errors": "At 34 sites r²SCAN's search was repeated with twice the effort and another seed. Of their 60 forms, 49 kept their energy within 0.05 eV. Seven came out lower, by up to 0.4 eV (about 30% of r²SCAN's gap), and four higher, by up to 0.75. Forms in five compositions were relaxed again in cells eight times as large, in r²SCAN at the lower cutoff and with no new search. Some bare vacancies then gave their electrons to the band, and fell by 0.4 to 1.5 eV (30% of r²SCAN's gap or more), so the small cell can hold forms that a film wouldn't. They were all three neutral ones whose filled level lay within 0.3 eV of the conduction edge, three of 13 from there to 0.7, and seven of nine at +1 within 0.6, but none of 13 deeper forms. With electrons kept at the defect, 39 levels moved by 0.05 eV (root mean square; 4% of that gap), and 81 formation energies by 0.06, but 20 others, in which more than five atoms move over 0.5 Å, by 0.18 (15%). At the same structures, 16 r²SCAN levels differed in VASP by 0.04 eV, and 40 formation energies by 0.07 (root mean squares; 3 and 5% of the gap). From each method's conduction edge, 29 levels lay on average 0.57 eV higher in r²SCAN than in the RPA with G₀W₀'s edge, and 0.40 higher in HSE06 (19 and 14% of G₀W₀'s gap). DD-PBE0's and HISS's differed from the RPA's by 2 and 5% of it (root mean squares), though their gaps are 17% wider. Where the ionised vacancy barely stays at its site, how far it settles depends on the search. ", "lab_check": "We found no measured thermodynamic level or formation energy of this defect in an amorphous film, so those and their trends with composition are unchecked. In crystalline ZnO, each method makes the vacancy deep, with no stable +1 charge, as is observed. Its filled level's depth there was 32% (1.0 eV) less than its absorption peak's energy in HSE06, which misses our bar of 0.8 eV, and 9 to 11% less in DD-PBE0 and HISS. With no bar set, 53 neutral vacancies' filled levels in amorphous InGaZnO₄ were compared with the mean optical depths of states in two sorts of transistor, which were put down to vacancies only by comparison with DFT. On average HSE06's were 17 and 31% too shallow, DD-PBE0's 36 and 13% too deep, and HISS's within 15%. HSE06's gap of amorphous InGaZnO₄ is 21% under measured ones, and DD-PBE0's and HISS's are 8 to 9% over.", "cell": {"atoms": "In24 Ga24 Zn24 O96", "side_Å": 13.06, "film's_density_g/cm³": 5.75}, "site": "cell 1, site 118 (In2GaZn), an O that was chosen at random, apart from its cell's others", "that_O_in_the_perfect_film": {"its_metals_(and_how_many_O_each_has)": "Ga at 1.83 Å (4 O), Zn at 2.02 Å (4 O), In at 2.14 Å (5 O), In at 2.21 Å (6 O)", "Bader_charge_e": -1.29, "electron's_potential_energy_over_the_mean_at_O_eV": -0.36, "atoms_within_3.5_Å_xyz": "O 0.00 0.00 0.00; Ga -1.00 0.44 -1.47; Zn 2.01 0.00 -0.06; In -0.68 0.97 1.78; In -0.24 -2.13 0.56; O -1.35 -1.05 2.09; O 1.94 -1.76 0.89; O 1.94 0.11 -2.02; O -0.96 2.68 0.47; O -2.71 0.64 -0.85; O -1.00 -0.89 -2.77; O 0.64 -2.69 -1.41; O 1.20 1.03 2.70; O -0.76 1.71 -2.80; O -2.10 -2.67 -0.39; O 3.00 1.61 0.47"}, "cell's_gap_eV": {"r²SCAN": 1.52, "HSE06": 2.63, "DD-PBE0": 3.61, "HISS": 3.57, "HSE06, relaxed": 2.67}, "calculated_static_permittivity_in_the_correction": 12.3, "charges": [{"charge": "+2", "starting_structures": "29, of which 4 went to another place or bonding", "has_settled_at_another_O_site": {"its_metals_(and_how_many_O_each_has)": "Ga at 1.83 Å (4 O), Zn at 1.93 Å (4 O), In at 2.10 Å (5 O)", "Bader_charge_e": -1.29, "electron's_potential_energy_over_the_mean_at_O_eV": 0.26}, "from_the_chosen_site_Å": 2.91, "film's_change": {"furthest_move": "O by 2.81 Å", "move_over_0.5_Å": "2 O, 1 Ga and 1 Zn", "bonds_broken": "2 In–O and 2 Zn–O", "bonds_made": "2 In–O, 1 Ga–O and 3 Zn–O"}, "atoms_within_3.5_Å_xyz": "Zn -0.56 0.86 -1.75; In -0.49 2.00 1.13; O 1.40 1.19 -1.49; Ga 2.33 -0.21 -0.81; O -2.30 0.06 -1.43; O -1.17 2.40 -0.68; O -1.85 -1.20 1.68; O 2.58 -0.62 0.92; O 1.60 2.06 1.36; O 1.71 -1.46 -2.01; Zn -3.02 -0.73 0.12; O -0.65 1.03 2.94; In 1.90 0.37 2.68; O 0.61 -3.26 0.42; Zn -1.34 -2.94 1.04", "formation_energy_eV": {"r²SCAN": 3.2, "HSE06": 3.4, "DD-PBE0": 4.27, "HISS": 4.4, "HSE06, relaxed": 3.45}, "of_which_the_images'_correction_in_r²SCAN_eV": 0.43, "formation_energy_at_the_chosen_site,_before_it_settles_eV": {"r²SCAN": 4.02, "HSE06": 4.37, "DD-PBE0": 5.28, "HISS": 5.6, "HSE06, relaxed": 4.4}}, {"charge": "+1", "starting_structures": "4, of which 2 gave electrons to the conduction band", "trapped_electrons": {"of_the_highest_filled_level": "In with 4 O has 10% (and gains 0.23 e), Zn with 3 O has 7% (and gains 0.12 e), In with 5 O has 6% (and gains 0.14 e), Ga with 4 O has 5% (and gains 0.12 e)", "closest_of_those_metals": "Zn–In at 3.23 Å, against 3.16 in the perfect film"}, "film's_change": {"furthest_move": "O by 0.80 Å", "move_over_0.5_Å": "1 O and 1 Zn", "bonds_broken": "1 Zn–O", "bonds_made": "1 Ga–O and 1 Zn–O"}, "trapped_electrons'_Kohn–Sham_level_eV": {"r²SCAN": -0.25, "HSE06": -0.6, "DD-PBE0": -1.39, "HISS": -0.91, "HSE06, relaxed": -0.8}, "formation_energy_eV": {"r²SCAN": 4.41, "HSE06": 4.54, "DD-PBE0": 5.07, "HISS": 5.53, "HSE06, relaxed": 4.55}, "of_which_the_images'_correction_in_r²SCAN_eV": 0.12}, {"charge": "0", "starting_structures": "32", "trapped_electrons": {"of_the_highest_filled_level": "Ga with 3 O has 18% (and gains 0.66 e), In with 4 O has 10% (and gains 0.38 e)", "closest_of_those_metals": "Ga–In at 2.88 Å, against 3.31 in the perfect film"}, "film's_change": {"furthest_move": "In by 0.27 Å"}, "atoms_within_3.5_Å_xyz": "Ga -0.89 0.42 -1.26; In -0.54 0.95 1.56; Zn 2.00 0.05 0.00; In -0.26 -2.18 0.55; O 1.79 0.16 -1.91; O -1.30 -1.05 2.04; O 1.89 -1.67 0.90; O -2.69 0.61 -0.78; O -0.91 2.74 0.37; O -0.99 -0.88 -2.65; O 0.65 -2.68 -1.36; O 1.26 1.04 2.61; O -0.85 1.69 -2.68; O -2.12 -2.70 -0.39; O 3.02 1.65 0.45", "trapped_electrons'_Kohn–Sham_level_eV": {"r²SCAN": -0.8, "HSE06": -1.41, "DD-PBE0": -2.28, "HISS": -1.93, "HSE06, relaxed": -1.49}, "formation_energy_eV": {"r²SCAN": 4.2, "HSE06": 3.98, "DD-PBE0": 4.06, "HISS": 4.48, "HSE06, relaxed": 3.97}, "a_lower_form_one_hop_away": {"hop": "the vacancy moves", "barrier_in_r²SCAN_eV": 1.66, "formation_energy_eV": {"r²SCAN": 3.83, "HSE06": 3.61, "DD-PBE0": 3.69, "HISS": 4.07, "HSE06, relaxed": 3.61}}}], "level_(+2/0)_from_the_conduction_edge_eV": {"r²SCAN": 0.5, "HSE06": 0.29, "DD-PBE0": -0.11, "HISS": 0.04, "HSE06, relaxed": 0.26}, "that_level_with_the_lower_forms_one_hop_away_eV": {"r²SCAN": 0.32, "HSE06": 0.11, "DD-PBE0": -0.29, "HISS": -0.16, "HSE06, relaxed": 0.08}, "stable_charge_at_the_conduction_edge,_before_any_hop": {"r²SCAN": "+2", "HSE06": "+2", "DD-PBE0": "0", "HISS": "+2", "HSE06, relaxed": "+2"}, "those_methods_agree_on_it": false, "levels_with_every_charge_at_the_chosen_site_eV": {"(+2/0)": {"r²SCAN": 0.09, "HSE06": -0.2, "DD-PBE0": -0.61, "HISS": -0.56, "HSE06, relaxed": -0.22}, "(+2/+1)": {"r²SCAN": 0.39, "HSE06": 0.18, "DD-PBE0": -0.21, "HISS": -0.07, "HSE06, relaxed": 0.14}, "(+1/0)": {"r²SCAN": -0.21, "HSE06": -0.57, "DD-PBE0": -1.02, "HISS": -1.05, "HSE06, relaxed": -0.58}}, "correlation_energy_U_there,_the_second_electron's_level_less_the_first's_eV": {"r²SCAN": -0.6, "HSE06": -0.74, "DD-PBE0": -0.81, "HISS": -0.98, "HSE06, relaxed": -0.72}, "notes": ["At charge +1, in r²SCAN, the highest filled level lies over the conduction edge or within 0.6 eV of it, so in a larger cell the band may take its electrons.", "In HISS, the other charge is the stable one after that hop."], "note_on_the_runs": "A run of rough relaxations has up to four, with the time of all and the steps of the longest.", "run_times": ["rough r²SCAN relaxations of a search, in our DFT code, 31 runs (167 to 168 atoms): 43 to 746 s each on 8 vCPUs (AMD EPYC, Intel Xeon).", "relaxations with a learned potential, and not DFT, 2 runs (167 atoms): 6 to 7 s each on one shared H100.", "r²SCAN relaxation and single point, in our DFT code, 4 runs (167 atoms): 246 to 503 s each on 8 vCPUs (AMD EPYC, Intel Xeon).", "single points in HSE06, DD-PBE0, HISS, with the search for lower states, in our DFT code, 4 runs (167 to 168 atoms): 38 to 75 s each on one H200.", "HSE06 relaxation and single point, in our DFT code, 4 runs (167 to 168 atoms): 20 to 26 s each on one H200.", "rough r²SCAN relaxations of a search, in our DFT code (167 atoms): 169 s on 4 vCPUs (AMD EPYC).", "single points in HSE06, DD-PBE0, HISS, with the search for lower states, in our DFT code (167 atoms): 146 s on one H100.", "HSE06 relaxation and single point, in our DFT code (167 atoms): 54 s on one H100.", "the molecule O₂ in each method, in our DFT code (2 atoms): 69 s on one H200.", "r²SCAN force constants by finite differences, in our DFT code (168 atoms): 225 s on 8 vCPUs (AMD EPYC).", "r²SCAN relaxation and single point, in our DFT code (168 atoms): 14 s on one H100.", "single points in r²SCAN, HSE06, DD-PBE0, HISS, with the search for lower states, in our DFT code (168 atoms): 129 s on one H100.", "single points in HSE06, with the search for lower states, in our DFT code (168 atoms): 36 s on one H200."]}